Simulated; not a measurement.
{"formula": "ZrRu3B2", "space_group": "P6/mmm", "property": "orbital make-up of the electronic states", "method": {"name": "r²SCAN, with Löwdin's projections of the states", "program": "our DFT code", "known_error": "In our tests on 61 crystals, our DFT code and VASP agreed within 0.05 eV on a centre and 1 point on a share nine times in ten, but another choice of orbitals often changes a share by 10 to 60% of itself, and typically moves a centre by 0.1 eV, or by 0.3 for an early metal's d and 0.7 for a metal's p."}, "notes": ["Our DFT code projects the states on free atoms' orbitals, made orthogonal by Löwdin's method, and our own script averages over energy, so counts and shares are approximate.", "A shell's centre is the mean energy of the middle 80% of its filled states, over all its element's atoms, and its marks are the means around their 10% and 90% points. Its count includes its share of the bonds, so a formally empty shell has one too.", "Energies are from the Fermi level, and states are counted down to −12 eV, or −17 for Zr 4d and B 2p. A shell may have gaps between its marks, so its centre is a mean and needn't be a level. Weight in a distant band can pull a mark far out, and the centre too.", "Densities of states are of both spins, and are converged to about 5%, except beside narrow peaks and in dips. Those at the Fermi level are averaged over about 0.1 eV, so beside a steep edge they take in its tail.", "The rest of the states lies in shells that aren't named, such as most elements' outer s, or in no orbital, as between the atoms. Most metals' empty p shells aren't projected on, so their neighbours' counts and shares take in part of that weight."], "caution": "The crystal's structure or ground state is in some doubt; see the notes after the results.", "structure": {"cell": {"a": 5.415, "c": 2.969}, "sites": [["Zr", "1a", 0, 0, 0], ["Ru", "3g", 0.5, 0, 0.5], ["B", "2c", "1/3", "2/3", 0]], "relaxed_in": "r²SCAN", "starting_structure": "a calculated one from the Alexandria database"}, "values": {"filled_shells": {"Zr 4d": {"electrons_per_atom": 2.8, "centre_eV": -2.17, "lower_mark_eV": -5.0, "upper_mark_eV": -0.4}, "Ru 4d": {"electrons_per_atom": 7.2, "centre_eV": -2.89, "lower_mark_eV": -6.1, "upper_mark_eV": -0.6}, "B 2p": {"electrons_per_atom": 2.4, "centre_eV": -4.15, "lower_mark_eV": -6.3, "upper_mark_eV": -1.4}}, "states_at_the_fermi_level_per_eV_per_atom": 0.79, "mean_states_per_eV_per_atom_in_ranges_from_the_fermi_level": {"−1.5 to 0 eV": 0.95, "−0.3 to 0 eV": 0.74, "0 to 0.3 eV": 0.64, "0 to 1.5 eV": 0.34}, "shares_at_the_fermi_level_percent": {"Ru 4d": 74, "Zr 4d": 16, "B 2p": 6, "the rest": 4}, "states_at_the_fermi_level_per_eV_per_atom_of_its_element": {"Zr 4d": 0.75, "Ru 4d": 1.17, "B 2p": 0.14}}, "ground_state": {"method": "r²SCAN", "program": "our DFT code", "energy_above_hull_meV_per_atom": 51, "magnetic_order": "antiferromagnetic", "kind_of_order_is_decided_in_this_method": false}, "notes_on_the_results": {"notes": ["Within 1.5 eV of the Fermi level the density of states, per eV and atom and averaged over about 0.1 eV, is highest (1.36) at −1.35 eV. It stays above half of that from −2.08 to −0.33 eV, which reaches beyond those 1.5 eV. Within 1.5 eV of the Fermi level it is lowest (0.22) at +0.85 eV.", "The remaining notes are on the crystal's structure and ground state.", "The magnetic order is undecided, since the lowest states are too close to rank with confidence. DFT often gives a metal weak moments that the real one lacks, so this one's may not be real."]}, "run_times": {"this_property": ["Our DFT code, r²SCAN single point with density of states, 3 runs (12 atoms, 1,848-point k-mesh for the density of states, spin-polarised): from 40 s (336 k-points) to 86 s (1,080 k-points) on 16 vCPUs (AMD EPYC), summing to 3.2 min."]}}